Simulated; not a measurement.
{"formula": "Ir2PdAl3", "space_group": "P4/mmm", "property": "plasma frequency and Fermi velocity", "method": {"name": "r²SCAN", "program": "The DFT code and BoltzTraP2 26.3.1", "known_error": "In our tests on 28 metals, its plasma frequencies missed the measured ones by 13% in the median and were mostly too high, most of all in the magnets Fe and FeSn, at 1.7 and 2.6 times the measured."}, "notes": ["BoltzTraP2 interpolated the bands from 234 irreducible k-points. The sums over the Fermi surface are at 300 K, without spin–orbit coupling. The plasma frequency is Drude's, unscreened. All electrons are taken to have one mean free path λ, which isn't calculated. Correlations that make electrons heavier are left out."], "values": {"plasma_frequency_eV": 5.3, "rms_fermi_velocity_1e5_m_per_s": 9.45, "resistivity_times_mean_free_path_1e-16_ohm_m2": 17.4, "lowest_plasma_frequency_eV": 4.76, "highest_plasma_frequency_eV": 6.25, "resistivity_times_mean_free_path_along_best_axis_1e-16_ohm_m2": 13.7, "resistivity_times_mean_free_path_along_worst_axis_1e-16_ohm_m2": 20.1}, "structure": {"cell": {"a": 2.926, "c": 9.625}, "sites": [["Ir", "2g", 0, 0, 0.337], ["Pd", "1a", 0, 0, 0], ["Al", "1d", 0.5, 0.5, 0.5], ["Al", "2h", 0.5, 0.5, 0.1744]], "relaxed_in": "r²SCAN", "starting_structure": "a calculated one from the Alexandria database"}, "ground_state": {"method": "r²SCAN", "program": "dft", "energy_above_hull_meV_per_atom": 14, "magnetic_order": "none"}, "notes_on_the_results": {"notes": ["The plasma frequency is 4.76 eV in the ab plane and 6.25 along c, with a root mean square of 5.30. On their own k-mesh, these sums have 0.17 states per eV and atom at the Fermi level.", "The resistivity times λ is 20.1 × 10⁻¹⁶ Ω m² in the ab plane and 13.7 along c, with a harmonic mean of 17.4."]}, "run_times": {"this_property": ["r²SCAN single point with band energies, 3 runs (6 atoms, 512 k-points): from 8 s (bands at 98 k-points) to 13 s (bands at 320 k-points) on 4 vCPUs (AMD EPYC), summing to 30 s.", "BoltzTraP2, band interpolation and Boltzmann transport, 2 runs (6 atoms, 5 bands): 10 s (98 irreducible k-points) and 12 s (234 irreducible k-points) on 4 vCPUs (Intel Xeon).", "Together these used 3.5 vCPU-minutes."]}}